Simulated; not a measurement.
{"formula": "CsKYb2Bi2", "space_group": "P4mm", "property": "band gap", "method": {"name": "HSE06, without phonons or spin–orbit coupling, but for the values that name the coupling", "program": "dft", "known_error": "In our tests on two compounds of divalent ytterbium, HSE06's gap without spin–orbit coupling was 0.3 and 0.85 eV narrower than the measured one."}, "notes": ["The change that spin–orbit coupling makes to the gap is from HSE06 made self-consistent with it.", "HSE06 puts ytterbium's filled 4f levels too high, so a gap that starts from them is too narrow, and far too narrow with the coupling.", "The remaining notes are on the crystal's structure and ground state.", "r²SCAN binds trivalent Yb too weakly, by about 0.6 eV for each Yb atom beyond its usual error, and divalent YbCl₂ by 0.4, in our tests against measurement.", "r²SCAN puts ytterbium's filled 4f states too high, so the real gap may be much wider than r²SCAN's."], "caution": "Some of these results are doubtful; see the notes after them.", "values": {"band_gap_eV": 1.26, "gap_type": "indirect", "valence_top_at": "M", "conduction_bottom_at": "Γ", "least_direct_gap_eV": 1.34, "least_direct_gap_at": "Γ", "band_gap_with_spin_orbit_eV": 0.86, "gap_type_with_spin_orbit": "direct, or nearly so", "least_direct_gap_with_spin_orbit_eV": 0.86}, "structure": {"cell": {"a": 5.351, "c": 8.733}, "sites": [["Cs", "1a", 0, 0, 0], ["K", "1b", 0.5, 0.5, 0.2741], ["Yb", "2c", 0.5, 0, 0.6326], ["Bi", "1a", 0, 0, 0.4342], ["Bi", "1b", 0.5, 0.5, 0.8343]], "relaxed_in": "r²SCAN+rVV10", "starting_structure": "a calculated one from the Open Quantum Materials Database"}, "ground_state": {"method": "r²SCAN+rVV10", "program": "dft", "energy_above_hull_meV_per_atom": 13, "band_gap_eV": 0.11, "band_gap_with_spin_orbit_eV": 0.0, "magnetic_order": "none"}, "notes_on_the_results": {"notes": ["In so narrow a gap the coupling may have inverted the bands, which this calculation doesn't check.", "The remaining notes are on the crystal's structure and ground state.", "Spin–orbit coupling takes the ground state's density of states at the Fermi level from 0.00 to 5.02 per eV per atom."]}, "run_times": {"this_property": ["HSE06 single point with band energies (6 atoms, 75 k-points, bands at 5 k-points): 58 s on 16 vCPUs (AMD EPYC).", "HSE06 single point (6 atoms, 32 k-points): 33 s on 16 vCPUs (Intel Xeon).", "HSE06+SOC single point with band energies, 2 runs (6 atoms, 75 k-points): 5.7 min (bands at 1 k-point) and 8.0 min (bands at 5 k-points) on 32 vCPUs.", "Together these used 7.7 vCPU-hours."]}}